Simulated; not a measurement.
{"formula": "MnH2Cl6", "space_group": "C2/c", "property": "relaxed structure and formation energy", "method": {"name": "r²SCAN+U+rVV10 (U = 1.7 eV on Mn)", "program": "dft", "known_error": "On molecular and organic crystals with hydrogen in our tests, none with a Hubbard U, it put 14 formation energies 0.1 eV per atom below their measured enthalpies, and made volumes 5% too small, on average. Its competing phases and elements may have used any of our builds. Put on one zero, their energies agreed within 0.13 meV per atom in nine of ten, but about one magnetic run in fifty ended in another state."}, "notes": ["A learned potential took the relaxation's first steps, and DFT finished it. No distortion of lower symmetry was looked for, except any that an order of spins or orbitals brings, so the crystal may be unstable against one.", "The hull is built from a list of measured and predicted phases of these elements, in the same method. Most of those were relaxed by a learned potential and then loosely by DFT, which in a few left the potential's cell as it was.", "The energies of the metals with a U, and of O₂, F₂ and Cl₂, each have a shift that is fitted to measured formation enthalpies.", "The formation energy leaves out zero-point energy, which matters with so much hydrogen.", "A label such as Cl1 counts that element's sites, in the structure's order.", "The formation energy is relative to Mn's fitted energy, H₂ molecules and Cl₂'s fitted energy.", "Our list of phases has no other structure of this formula, so none was compared.", "In our tests on five chlorides and bromides, the gap in r²SCAN with a U was up to 1.5 eV too narrow.", "r²SCAN+U+rVV10 can choose the wrong magnetic order, or give one to a crystal that really has none."], "caution": "Some of these results are doubtful; see the notes after them.", "values": {"formation_energy_eV_per_atom": -0.761, "energy_above_hull_meV_per_atom": 52, "band_gap_eV": 0.75, "gap_is_direct": false, "least_direct_gap_eV": 0.87, "density_g_per_cm3": 2.33, "volume_Å3_per_atom": 21.36, "magnetic_order": "ferromagnetic", "kind_of_order_is_decided_in_this_method": false, "net_moment_μB_per_formula_unit": 3.0, "dimensions_of_bonding": 1, "is_polar": false, "nearest_neighbours_Å": {"H–Cl": 1.3, "Mn–Cl": 2.18}, "neighbours": {"Mn": "6 Cl (2 at 2.18, 2 at 2.30 and 2 at 2.40 Å) [MnCl₆ octahedron, uneven bonds, angles 84 to 95°]", "H": "1 Cl at 1.30 Å, facing 1 Cl at 2.23 Å (Cl–H···Cl 176°)", "Cl1": "2 Mn at 2.30 and 2.40 Å (96° apart)", "Cl2": "1 Mn at 2.18 Å", "Cl3": "1 H at 1.30 Å"}, "shortest_distances_of_other_pairs_Å": {"Mn–Mn": 3.5}, "lowest_mixture_of_other_formulas": [{"formula": "HCl", "space_group": "Cmc2_1", "share_of_atoms": 0.444, "formation_energy_eV_per_atom": -0.576, "structure_is_from": "the Materials Project"}, {"formula": "MnCl3", "space_group": "P-1", "share_of_atoms": 0.444, "formation_energy_eV_per_atom": -1.253, "structure_is_by_analogy": true}, {"formula": "Cl2", "share_of_atoms": 0.111}], "energy_above_that_mixture_meV_per_atom": 52}, "structure": {"cell": {"a": 12.317, "b": 10.762, "c": 5.838, "beta": 96.37}, "sites": [["Mn", "4e", 0, 0.0901, 0.25], ["H", "8f", 0.1258, 0.4767, 0.8062], ["Cl", "8f", 0.1053, 0.0721, 0.5988], ["Cl", "8f", 0.1103, 0.2291, 0.1331], ["Cl", "8f", 0.1302, 0.4075, 0.6243]], "relaxed_in": "r²SCAN+U+rVV10 (U = 1.7 eV on Mn)", "before_relaxation": {"source": "a calculated one from the Alexandria database", "space_group": "C2/c", "cell": {"a": 14.375, "b": 12.312, "c": 5.839, "beta": 93.7}, "sites": [["Mn", "4e", 0, 0.0811, 0.25], ["H", "8f", 0.132, 0.4767, 0.7925], ["Cl", "8f", 0.0894, 0.0619, 0.5873], ["Cl", "8f", 0.0951, 0.2007, 0.1276], ["Cl", "8f", 0.1335, 0.412, 0.6155]]}}, "notes_on_the_results": {"notes": ["Another state ties with parallel spins, which are shown by convention.", "Through its 6 Cl, Mn shares edges with 2 Mn.", "The strongest bonds, judged by their lengths, form chains and separate HCl groups, and the shortest contact between those is H–Cl at 2.23 Å. That joins two of one kind of part, and not parts of different kinds. Between atoms other than H it is Cl–Cl at 3.44 Å.", "The magnetic order is undecided, since the lowest states are too close to rank with confidence.", "The gap depends on the order: in r²SCAN+U+rVV10 and on the same k-points, another state, with opposed spins and no net moment, has a gap that is 0.06 eV wider.", "Occupations of the d shells' natural orbitals, out of 1 for each spin, with U = 1.7 eV on Mn: Mn, majority 1.00 × 3, 0.64, 0.62 and minority 0.33, 0.30, 0.12, 0.11 × 2.", "The band gap runs from the top of the valence bands at the zone-boundary point k = (1, 0, 0) in the minority spin to the bottom of the conduction bands at a point near k = (0.08, 0, −0.2) in the other. The least direct gap within one spin lies at the zone-boundary point k = (1, 0, 0). Here k is in the reciprocal axes of the conventional cell."]}, "run_times": {"relaxation_and_ground_state": ["The learned potential PET-OMat, first guess at the structure, which DFT may not use (18 atoms): 8 s on 4 vCPUs (Intel Xeon).", "r²SCAN+U+rVV10 single point, 22 runs (spin-polarised): from 5 s (18 atoms, 30 k-points, light settings) to 22 s (18 atoms, 128 k-points) on 16 vCPUs, summing to 3.6 min.", "r²SCAN+U+rVV10 relaxation, 4 runs (spin-polarised): from 9 s (18 atoms, 54 k-points, 2 steps) to 41 s (36 atoms, 60 k-points, 2 steps) on 16 vCPUs, summing to 84 s.", "r²SCAN+U+rVV10 single point with band energies, 2 runs (18 atoms, 120 k-points, spin-polarised): 16 s (bands at 21 k-points) and 61 s (bands at 112 k-points) on 16 vCPUs (AMD EPYC).", "Together these used 1.7 vCPU-hours."]}}